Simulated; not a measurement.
{"series": "A molecule breaks one of a surface atom's bonds (the etchant: HF; the surface: β-Si₃N₄(0001) with 6.0 NH₂ and 6.0 NH per nm²; the site: 1; the bond: to *N (a back bond); the atom's end groups: F₃; the atom's bonds to the solid: 1; the earlier steps: 2 × HF; the reacting element: Sn)", "what_changes": "the proton's relay", "about": "These values are gathered from the members' own records, and the series may have further members that aren't given here. A pair of members is compared in the methods that have both. The methods disagree on it if two put it in opposite orders, each by more than any stated margin, and it's otherwise too close to tell if one is within that margin. Signs are counted likewise. A percentage is null where the mean size is within the margin. Agreement between methods doesn't show that they're right.", "quantities": [{"quantity": "the barrier from the lowest earlier minimum on the surface to the saddle, in eV"}, {"quantity": "the largest rise on the whole way from the reactants to the products, any desorption included, in eV", "methods_and_checks": [{"for": ["H₂O"], "about": "Plane-wave PAW DFT on slabs in VASP 6.6.1, with no zero-point terms. A learned potential proposed the structures, r²SCAN+rVV10 converged them, and any other method is a single point on those. Where 17 saddles from the same search were set against experiments, mostly for small molecules on silicon and metals, r²SCAN+rVV10's energy from the gas was off by 0.38 eV on average (70% of their mean size), and too low in 16. Against seven measured activation energies of eliminations from silanes, halodisilanes and germanes in the gas, r²SCAN+rVV10 with zero-point terms was off by 0.18 eV on average (8%), and missed our mark on the changes between like reactions (0.28 eV off, or about 100% of their mean size). On those molecules ωB97M-V (7%) and CCSD(T) (5%) met our marks. The highest step of one atom's removal didn't predict the measured activation energies of eight whole etches of Si and SiO₂, and missed our mark. Three of those, all by halogens or their atoms, had a stage for which no path to a stable product was found, and the other five were off by 0.8 eV on average (about 80%). These checks, and any counts of repeated searches, are from calculations in our DFT code, another code. The quickest 26 of 28 steps that were searched afresh in both codes had the same sort of outcome, though in one a search found only a part of the path. Their r²SCAN+rVV10 barriers and other energies differed by a mean 0.018 eV (under 2%), and by at most 0.05 eV but for two reaction energies (0.13 and 0.28 eV), whose searches probably found different products. The other 2 weren't compared. RPBE has no dispersion term, so can put a state that dispersion binds, as it does a large adsorbed molecule, far too high. The methods' agreement is therefore also counted without it."}, {"for": ["none"], "about": "Plane-wave PAW DFT on slabs in VASP 6.6.1, with no zero-point terms. A learned potential proposed the structures, r²SCAN+rVV10 converged them, and any other method is a single point on those. Where 17 saddles from the same search were set against experiments, mostly for small molecules on silicon and metals, r²SCAN+rVV10's energy from the gas was off by 0.38 eV on average (70% of their mean size), and too low in 16. Against seven measured activation energies of eliminations from silanes, halodisilanes and germanes in the gas, r²SCAN+rVV10 with zero-point terms was off by 0.18 eV on average (8%), and missed our mark on the changes between like reactions (0.28 eV off, or about 100% of their mean size). On those molecules ωB97M-V (7%) and CCSD(T) (5%) met our marks. The highest step of one atom's removal didn't predict the measured activation energies of eight whole etches of Si and SiO₂, and missed our mark. Three of those, all by halogens or their atoms, had a stage for which no path to a stable product was found, and the other five were off by 0.8 eV on average (about 80%). These checks, and any counts of repeated searches, are from calculations in our DFT code, another code. The quickest 26 of 28 steps that were searched afresh in both codes had the same sort of outcome, though in one a search found only a part of the path. Their r²SCAN+rVV10 barriers and other energies differed by a mean 0.018 eV (under 2%), and by at most 0.05 eV but for two reaction energies (0.13 and 0.28 eV), whose searches probably found different products. The other 2 weren't compared. RPBE has no dispersion term, so can put a state that dispersion binds, as it does a large adsorbed molecule, far too high. The methods' agreement is therefore also counted without it. A value “on a cluster” is a hybrid's on the slab, corrected to the named method on a cluster that is cut from it, and so isn't independent of that hybrid's."}]}, {"quantity": "the saddle's energy from the gas, in eV"}, {"quantity": "the adsorption energy, in eV"}, {"quantity": "the reaction energy, in eV", "methods_and_checks": [{"for": ["H₂O"], "about": "Plane-wave PAW DFT on slabs in VASP 6.6.1, with no zero-point terms. A learned potential proposed the structures, r²SCAN+rVV10 converged them, and any other method is a single point on those. Where 17 saddles from the same search were set against experiments, mostly for small molecules on silicon and metals, r²SCAN+rVV10's energy from the gas was off by 0.38 eV on average (70% of their mean size), and too low in 16. Against seven measured activation energies of eliminations from silanes, halodisilanes and germanes in the gas, r²SCAN+rVV10 with zero-point terms was off by 0.18 eV on average (8%), and missed our mark on the changes between like reactions (0.28 eV off, or about 100% of their mean size). On those molecules ωB97M-V (7%) and CCSD(T) (5%) met our marks. The highest step of one atom's removal didn't predict the measured activation energies of eight whole etches of Si and SiO₂, and missed our mark. Three of those, all by halogens or their atoms, had a stage for which no path to a stable product was found, and the other five were off by 0.8 eV on average (about 80%). These checks, and any counts of repeated searches, are from calculations in our DFT code, another code. The quickest 26 of 28 steps that were searched afresh in both codes had the same sort of outcome, though in one a search found only a part of the path. Their r²SCAN+rVV10 barriers and other energies differed by a mean 0.018 eV (under 2%), and by at most 0.05 eV but for two reaction energies (0.13 and 0.28 eV), whose searches probably found different products. The other 2 weren't compared. RPBE has no dispersion term, so can put a state that dispersion binds, as it does a large adsorbed molecule, far too high. The methods' agreement is therefore also counted without it. A relay comes back unchanged, so it can't change this energy. Any differences here only show which forms of the surface and the product each case's search found."}, {"for": ["none"], "about": "Plane-wave PAW DFT on slabs in VASP 6.6.1, with no zero-point terms. A learned potential proposed the structures, r²SCAN+rVV10 converged them, and any other method is a single point on those. Where 17 saddles from the same search were set against experiments, mostly for small molecules on silicon and metals, r²SCAN+rVV10's energy from the gas was off by 0.38 eV on average (70% of their mean size), and too low in 16. Against seven measured activation energies of eliminations from silanes, halodisilanes and germanes in the gas, r²SCAN+rVV10 with zero-point terms was off by 0.18 eV on average (8%), and missed our mark on the changes between like reactions (0.28 eV off, or about 100% of their mean size). On those molecules ωB97M-V (7%) and CCSD(T) (5%) met our marks. The highest step of one atom's removal didn't predict the measured activation energies of eight whole etches of Si and SiO₂, and missed our mark. Three of those, all by halogens or their atoms, had a stage for which no path to a stable product was found, and the other five were off by 0.8 eV on average (about 80%). These checks, and any counts of repeated searches, are from calculations in our DFT code, another code. The quickest 26 of 28 steps that were searched afresh in both codes had the same sort of outcome, though in one a search found only a part of the path. Their r²SCAN+rVV10 barriers and other energies differed by a mean 0.018 eV (under 2%), and by at most 0.05 eV but for two reaction energies (0.13 and 0.28 eV), whose searches probably found different products. The other 2 weren't compared. RPBE has no dispersion term, so can put a state that dispersion binds, as it does a large adsorbed molecule, far too high. The methods' agreement is therefore also counted without it. A value “on a cluster” is a hybrid's on the slab, corrected to the named method on a cluster that is cut from it, and so isn't independent of that hybrid's. A relay comes back unchanged, so it can't change this energy. Any differences here only show which forms of the surface and the product each case's search found."}], "members": [{"member": "H₂O", "note": "Its own record lists a doubt. In its adsorbed complex a proton is shared or has passed to a base. Its path starts after some of the surface's atoms have changed their bonds, whose barrier wasn't calculated. It counts from a form of the surface 0.24 eV below the prepared one. It's to the lowest product found. The path's own is +1.67 eV in r²SCAN+rVV10.", "r²SCAN+rVV10": 1.54, "HSE06-D3(BJ)": 1.62, "rev-vdW-DF2": 1.34, "RPBE": 0.42}, {"member": "none", "note": "Its own record lists a doubt. Its path starts after some of the surface's atoms have changed their bonds, whose barrier wasn't calculated. It counts from a form of the surface 0.24 eV below the prepared one. It's to the lowest product found. The path's own is +1.68 eV in r²SCAN+rVV10.", "r²SCAN+rVV10": 1.55, "HSE06-D3(BJ)": 1.61, "rev-vdW-DF2": 1.34, "RPBE": 0.42}], "agreement": {"margin": 0.03, "all methods but RPBE": {"on_each_member's_sign": {"agree": 2, "disagree": 0}, "on_each_pair's_order": {"agree": 0, "disagree": 0, "too_close_to_tell": 1}}, "all methods": {"on_each_member's_sign": {"agree": 2, "disagree": 0}, "on_each_pair's_order": {"agree": 0, "disagree": 0, "too_close_to_tell": 1}}, "HSE06-D3(BJ) against r²SCAN+rVV10": {"on_each_member's_sign": {"agree": 2, "disagree": 0}, "on_each_pair's_order": {"agree": 0, "disagree": 0, "too_close_to_tell": 1}, "mean_difference": 0.07, "mean_absolute_difference_as_percent_of_the_mean_size": 4.5, "mean_absolute_difference_in_changes_between_members_as_percent_of_their_mean_size": null}, "rev-vdW-DF2 against r²SCAN+rVV10": {"on_each_member's_sign": {"agree": 2, "disagree": 0}, "on_each_pair's_order": {"agree": 0, "disagree": 0, "too_close_to_tell": 1}, "mean_difference": -0.205, "mean_absolute_difference_as_percent_of_the_mean_size": 13.3, "mean_absolute_difference_in_changes_between_members_as_percent_of_their_mean_size": null}, "RPBE against r²SCAN+rVV10": {"on_each_member's_sign": {"agree": 2, "disagree": 0}, "on_each_pair's_order": {"agree": 0, "disagree": 0, "too_close_to_tell": 1}, "mean_difference": -1.12, "mean_absolute_difference_as_percent_of_the_mean_size": 72.8, "mean_absolute_difference_in_changes_between_members_as_percent_of_their_mean_size": null}}}]}